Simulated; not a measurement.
{"formula": "KAgSbSe3", "space_group": "P2_1/m", "property": "electric field gradients and quadrupole couplings", "method": {"name": "r²SCAN+rVV10", "program": "dft", "known_error": "In our tests on 74 crystals, 83 quadrupole couplings of various elements lay typically 10% from the measured ones, and within 25% four times in five, though small ones can be far off."}, "notes": ["The gradients are for atoms at rest. Vzz is the tensor's principal value of largest size. A coupling is the size of eQVzz/h, for the isotope's tabulated quadrupole moment Q (Stone, IAEA, INDC(NDS)-0833, 2021). A site's number counts its element's sites in the structure's order.", "Spin–orbit coupling is left out, which can move the gradients at and beside Sb. In our tests it moved some heavy elements' by next to nothing, and Bi's in Bi₂Se₃ by over half."], "caution": "Some of these results are doubtful; see the notes after them.", "structure": {"cell": {"a": 8.807, "b": 4.068, "c": 9.488, "beta": 106.02}, "sites": [["K", "2e", 0.2084, 0.25, 0.2612], ["Ag", "2e", 0.0685, 0.25, 0.595], ["Sb", "2e", 0.674, 0.25, 0.1371], ["Se", "2e", 0.1142, 0.25, 0.8884], ["Se", "2e", 0.543, 0.25, 0.8379], ["Se", "2e", 0.755, 0.25, 0.4498]], "relaxed_in": "r²SCAN+rVV10", "starting_structure": "a calculated one from the Alexandria database"}, "values": {"sites": {"K": {"Vzz_1e21_V_per_m2": -0.82, "asymmetry": 0.29, "isotope": "39K", "quadrupole_coupling_size_MHz": 1.2, "highest_NQR_line_MHz": 0.607}, "Ag": {"Vzz_1e21_V_per_m2": 2.04, "asymmetry": 0.51}, "Sb": {"Vzz_1e21_V_per_m2": -2.79, "asymmetry": 0.1, "Vzz_axis": "towards a neighbouring Se", "isotope": "121Sb", "quadrupole_coupling_size_MHz": 36.6, "highest_NQR_line_MHz": 11.0}, "Se1": {"Vzz_1e21_V_per_m2": -17.2, "asymmetry": 0.28}, "Se2": {"Vzz_1e21_V_per_m2": 4.8, "asymmetry": 0.77}, "Se3": {"Vzz_1e21_V_per_m2": -8.53, "asymmetry": 0.65}}}, "ground_state": {"method": "r²SCAN+rVV10", "program": "dft", "energy_above_hull_meV_per_atom": 65, "magnetic_order": "none"}, "notes_on_the_results": {"notes": ["By Löwdin's projections, Sb's p orbital along the axis of Vzz holds 0.82 electrons, and the two across it 0.81 each on average. These counts move charge from anions to cations, so they compare only between sites with like neighbours, and to about 0.03 electron. In our tests an imbalance of under 0.2 electron followed the gradient poorly.", "At K, Ag, Se1, Se2 and Se3, a coarser mesh of k-points may change the gradient by up to a quarter, or by 0.04 × 10²¹ V/m² where it is small."]}, "run_times": {"this_property": ["r²SCAN+rVV10 single point with electric field gradients, 2 runs (12 atoms): 33 s (576 k-points) and 34 s (294 k-points) on 16 vCPUs (Intel Xeon).", "r²SCAN+rVV10 single point (12 atoms, 294 k-points): 58 s on 16 vCPUs (Intel Xeon).", "Together these used 33 vCPU-minutes."]}}